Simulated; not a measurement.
{"formula": "Ti3TaN", "space_group": "C2/m", "property": "plasma frequency and Fermi velocity", "method": {"name": "r²SCAN", "program": "The DFT code and BoltzTraP2 26.3.1", "known_error": "In our tests on 28 metals, its plasma frequencies missed the measured ones by 13% in the median and were mostly too high, most of all in the magnets Fe and FeSn, at 1.7 and 2.6 times the measured."}, "notes": ["BoltzTraP2 interpolated the bands from 3032 irreducible k-points. The sums over the Fermi surface are at 300 K, without spin–orbit coupling. The plasma frequency is Drude's, unscreened. All electrons are taken to have one mean free path λ, which isn't calculated. Correlations that make electrons heavier are left out."], "structure": {"cell": {"a": 9.691, "b": 4.137, "c": 8.114, "beta": 115.57}, "sites": [["Ti", "4i", 0.1108, 0, 0.1832], ["Ti", "4i", 0.1214, 0, 0.678], ["Ti", "4i", 0.3603, 0, 0.0619], ["Ta", "4i", 0.3634, 0, 0.5464], ["N", "4i", 0.1237, 0, 0.9366]], "relaxed_in": "r²SCAN", "starting_structure": "a calculated one from the Alexandria database"}, "values": {"plasma_frequency_eV": 2.12, "rms_fermi_velocity_1e5_m_per_s": 2.07, "resistivity_times_mean_free_path_1e-16_ohm_m2": 24.5, "lowest_plasma_frequency_eV": 1.58, "highest_plasma_frequency_eV": 2.42, "resistivity_times_mean_free_path_along_best_axis_1e-16_ohm_m2": 19.9, "resistivity_times_mean_free_path_along_worst_axis_1e-16_ohm_m2": 39.7}, "ground_state": {"method": "r²SCAN", "program": "dft", "energy_above_hull_meV_per_atom": 82, "magnetic_order": "none"}, "notes_on_the_results": {"notes": ["The plasma frequency is 2.42 eV at 9° from a, 2.27 along b and 1.58 at 9° from the normal to the ab plane, with a root mean square of 2.12. On their own k-mesh, these sums have 0.59 states per eV and atom at the Fermi level.", "The resistivity times λ is 19.9 × 10⁻¹⁶ Ω m² at 10° from a, 21.3 along b and 39.7 at 10° from the normal to the ab plane, with a harmonic mean of 24.5."]}, "run_times": {"this_property": ["r²SCAN single point with band energies, 8 runs (10 atoms, 300 k-points): from 6 s (bands at 148 k-points) to 27 s (bands at 1,516 k-points) on 16 vCPUs (AMD EPYC), summing to 2.5 min.", "BoltzTraP2, band interpolation and Boltzmann transport, 4 runs (10 atoms, 7 bands): from 4 s (148 irreducible k-points) to 38 s (3,032 irreducible k-points) on 4 vCPUs (AMD EPYC), summing to 53 s.", "Together these used 44 vCPU-minutes."]}}